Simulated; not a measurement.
{"formula": "NiPdCu2", "space_group": "P4/mmm", "property": "optical response and colour of a metal", "method": {"name": "r²SCAN", "program": "dft", "known_error": "In our tests on 21 metals, its reflectance near 633 nm missed the measured one by 4 percentage points in the median, but by 19 to 28 in copper, TiN and AuAl₂, and in an earlier test by 38 in VN."}, "notes": ["The spectrum is that of independent particles, without local fields or spin–orbit coupling. The free electrons' damping isn't calculated, but taken as 0.1 eV. The transitions between bands are smeared by 0.1 eV, and their lifetimes, which would smooth peaks and dips, are left out.", "A reflectance is a flat surface's at normal incidence, and the colour is that of its mirror reflection in daylight. They and ε are means over polarisations. The film is free-standing and has that mean ε, and the sunlight is AM1.5G. The sphere is far smaller than the wavelength, and a value for a range is a mean over photon energy.", "The lowest plasmon is taken as the first energy at which ε₁ rises through zero with an ε₂ under 2, or under 5 if that zero is sharp.", "The remaining notes are on the crystal's structure and ground state.", "r²SCAN can give a metal moments that are too large, or that the real one lacks, and can choose the wrong order."], "caution": "Some of these results are doubtful; see the notes after them.", "structure": {"cell": {"a": 3.646, "c": 3.668}, "sites": [["Ni", "1a", 0, 0, 0], ["Pd", "1c", 0.5, 0.5, 0], ["Cu", "2e", 0, 0.5, 0.5]], "relaxed_in": "r²SCAN", "starting_structure": "a calculated one from the Alexandria database"}, "values": {"unscreened_plasma_energy_of_free_electrons_eV": 4.91, "least_unscreened_plasma_energy_over_polarisations_eV": 4.35, "polarisation_of_plasmon_and_onset": "along c", "lowest_plasmon_eV": null, "interband_onset_eV": null, "reflectance_percent": {"450 nm": 59, "550 nm": 64, "633 nm": 67, "650 nm": 67}, "permittivity_at_633_nm": {"ε1": -11, "ε2": 19}, "interband_ε2": {"0.5 eV": 78, "0.75 eV": 45, "1 eV": 39, "1.25 eV": 33, "1.5 eV": 28, "2 eV": 18, "3 eV": 10, "5 eV": 5.0}, "plasmonic_quality_−ε1/ε2_at_633_nm": 0.6, "colour_CIELAB": {"L*": 84, "a*": 0, "b*": 4, "C*": 4}, "sunlight_absorbed_by_an_opaque_piece_percent": 31, "daylight_through_a_10_nm_film_percent": 25, "width_of_hyperbolic_range_eV": 0.0, "absorption_of_a_small_sphere_in_water_um2_per_um3": {"400 to 700 nm": 18, "700 to 1350 nm": 4.0}, "mean_interband_ε2_from_800_to_2500_nm": 40}, "ground_state": {"method": "r²SCAN", "program": "dft", "energy_above_hull_meV_per_atom": 88, "magnetic_order": "antiferromagnetic"}, "notes_on_the_results": {"notes": ["The free electrons' plasma energy is 4.91 eV (4.6 across c and 5.5 along c). The plasmon is given for light polarised along c, where the crystal conducts best. That polarisation's ε₁ first rises through zero at 5.03 eV, but with an ε₂ of 5.4 that is too damped to count as a plasmon. That polarisation has no plasmon up to 24 eV.", "For light polarised along c, the ε₂ of the transitions between bands is already over 1 at 0.3 eV, the lowest energy that is looked at, so no onset is given.", "At 633 nm, depending on the polarisation, it reflects 68% across c and 64% along c, a contrast of 4 points.", "The absorption of a small sphere of it in water has no strong, clear peak between 0.5 and 5 eV, but rises to 82 μm² per μm³ by 5 eV. The sphere's plasmon needs ε₁ near −3.5 and a small ε₂.", "From 7.73 eV to 8 eV, the highest that is looked at, ε₁ is negative for one polarisation and positive for another, and that is the widest of several such stretches. But to count as hyperbolic it has to be larger in size than ε₂ in both, and no such range is 0.05 eV wide. Within that stretch it comes nearest at 7.87 eV, where ε is −0.10 + 2.8i across c and 0.12 + 2.6i along c.", "r²SCAN puts the filled d bands of Cu too high, so any transitions from them begin too low, in a true metal by some tenths of an eV. These are the figures of the magnetic order that is given, and can change much with that order. The plasma energy and colour can be far off if the moments are false. Its magnetic order, with its orbitals, has less symmetry than the structure, and so adds to any difference between polarisations. Domains, or warmth, would average that part out.", "The remaining notes are on the crystal's structure and ground state.", "In its magnetic order, a distortion strains the crystal by up to 0.3%, which is averaged out in the structure that is given."]}, "run_times": {"this_property": ["r²SCAN single point with independent-particle optics (8 atoms, 2,156 k-points, 1,078-point k-mesh for the optics, 128 bands, k·p interpolation between the k-points, spin-polarised): 3.9 min on 16 vCPUs (Intel Xeon)."]}}